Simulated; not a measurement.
{"material": "CaAuBi", "space_group": "F-43m (216)", "method": "Plane-wave PAW DFT in our DFT code, on a perfect, fully ordered crystal, which may really be disordered, or stable only at another pressure or temperature. The main method, r²SCAN, relaxed it at 0 K within its space group, and searched its primitive cell for a lower electronic or magnetic state. Its Fermi surface is in r²SCAN, PBEsol, LAK (the meta-GGA of Lebeda, Aschebrock and Kümmel), HSE06 and r²SCAN with spin–orbit coupling, all from that structure and any moments, with no further search. Spin–orbit coupling is left out unless it's named. The interpolated bands were cut into sheets at a row of energies, for a thermal mean at 295 K, and Chambers's formula was summed over the electrons' semiclassical orbits on them, without magnetic breakdown. Except in any section on phonons, the scattering isn't calculated. Every state is assumed to have either the same mean free path λ or the same relaxation time, whose size then cancels from the weak-field Hall coefficient.", "definitions": "The Hall tensor R is that of E = (R B) × J, and is negative for electrons. Its mean is a third of its trace. The Hall density is 1/|eR|, from that mean, and counts the carriers only for a single round pocket. ρλ is the resistivity times an equal path, and its mean is that of the mean conductivity. The Hall mobility is the size of the mean R over the mean resistivity, so in an anisotropic metal it mixes directions. It's left out where the anisotropy is extreme, or puts it above the mobility for every choice of axes. The ballistic conductance is per area of the named plane. x lies along a, y in the plane of a and b, and z at right angles to both.", "tests": "Our tests, as shares of a Hall tensor's largest component (or of 0.5e-10 m³/C, if that is more), for assumed scattering: in the main method, finer meshes and sheets moved about 4,000 metals' tensors at 0 K by a median 0.3%, about one in 100 by over 10%, and the worst by 56%. Our own sum over the triangles stands in for the orbits where the usual sheets failed, where ρλ differs over tenfold between directions, or where the tensors at 0 and 295 K lie very far apart. In PBEsol, VASP with BoltzTraP2 repeated 131 cells of up to 8 atoms within a median 2.5% for equal paths and 5% for equal times, though a tenth were over about 20% off, and the worst 73%. The finer settings moved the mean transverse magnetoresistance at 100 T nm by a median 0.3% of itself and up to 20%, where it's over 0.001%. HSE06's k-mesh is twice as coarse as the others', and neither it nor the phonons' meshes were tested.", "lab_check": "Our Hall coefficients missed their lab check, which was fixed beforehand for equal paths. In 15 nonmagnetic compounds at room temperature, two of them silicides and none an aluminide, the main method's differed from the measured ones by a median 59%, with one sign wrong, and 5 of 14 elements' signs were wrong too. For equal times the compounds' differed by 57%, with no sign wrong. With the phonons' own scattering they differed by 39%, with no sign wrong, in the 14 that gave a value. Most of the measurements are of films or were read off figures, and three doubtful ones were left out. Other studies of three of our worst misses, which we looked for only afterwards, differ from those used by up to tenfold and lie nearer to ours, so these figures may overstate our errors up to twofold.", "doubts": ["Dispersion may matter to its structure, and was left out, so any weakly bound layers or chains may lie too far apart.", "Some of these results are doubtful; see the notes after them."], "with_the_phonons'_scattering": {"method": "The linearised Boltzmann equation was solved at 295 K, at each functional's own 0 K lattice and without spin–orbit coupling, with harmonic phonons and their couplings from density-functional perturbation theory. It leaves out thermal expansion, anharmonicity, defects and all other scattering. The mean free path is ρλ over the resistivity, averaged over three axes.", "by_method": {"r²SCAN": {"Hall_coefficient_1e-10_m3_C": -42.3, "resistivity_uohm_cm": 36.2, "mean_free_path_nm": 26.3, "Hall_mobility_cm2_V_s": 120.0, "cell_lengths_A": [6.906, 6.906, 6.906]}, "PBEsol": {"Hall_coefficient_1e-10_m3_C": -42.3, "resistivity_uohm_cm": 23.0, "mean_free_path_nm": 30.2, "Hall_mobility_cm2_V_s": 180.0, "cell_lengths_A": [6.845, 6.845, 6.845]}, "RPBE": {"Hall_coefficient_1e-10_m3_C": -37.2, "resistivity_uohm_cm": 29.1, "mean_free_path_nm": 22.1, "Hall_mobility_cm2_V_s": 130.0, "cell_lengths_A": [7.059, 7.059, 7.059]}}, "the_resistivity's_lab_check": "This method missed its lab check. At room temperature the main method differed from the measured phonon-limited resistivities of 10 compounds by a factor of 1.6 on average (7 too low). Studies of one compound can differ by 70%. It differed from 16 less certain values, most of which include defects' resistance, by a factor of 1.9 on average (15 too low)."}, "Hall_coefficient_at_295_K_for_assumed_scattering_1e-10_m3_C": {"r²SCAN": {"equal_mean_free_paths": -69.6, "equal_relaxation_times": -52.4}, "PBEsol": {"equal_mean_free_paths": -35.5, "equal_relaxation_times": -38.1}, "LAK": {"equal_mean_free_paths": -126.0, "equal_relaxation_times": -71.8}, "HSE06": {"equal_mean_free_paths": -185.0, "equal_relaxation_times": -102.0}, "r²SCAN with spin–orbit coupling": {"equal_mean_free_paths": -75.4, "equal_relaxation_times": -77.8}}, "its_mean_for_equal_paths": {"sign": "All 5 methods with a value have it negative, though they share that assumption.", "range_across_methods_1e-10_m3_C": 150.0, "as_percent_of_their_mean_size": 150.0}, "from_that_mean": {"r²SCAN": {"sign": "as of electrons", "Hall_density_1e22_per_cm3": 0.0897, "Hall_density_per_atom": 0.0246, "Hall_mobility_for_each_nm_of_path_cm2_V_s": 7.3}, "PBEsol": {"sign": "as of electrons", "Hall_density_1e22_per_cm3": 0.176, "Hall_density_per_atom": 0.0483, "Hall_mobility_for_each_nm_of_path_cm2_V_s": 5.42}, "LAK": {"sign": "as of electrons", "Hall_density_1e22_per_cm3": 0.0496, "Hall_density_per_atom": 0.0136, "Hall_mobility_for_each_nm_of_path_cm2_V_s": 9.21}, "HSE06": {"sign": "as of electrons", "Hall_density_1e22_per_cm3": 0.0337, "Hall_density_per_atom": 0.00926, "Hall_mobility_for_each_nm_of_path_cm2_V_s": 10.1}, "r²SCAN with spin–orbit coupling": {"sign": "as of electrons", "Hall_density_1e22_per_cm3": 0.0828, "Hall_density_per_atom": 0.0227, "Hall_mobility_for_each_nm_of_path_cm2_V_s": 8.49}}, "by_band_in_r²SCAN_for_equal_paths": {"about": "The bands near the Fermi level, upwards in energy, but for those with next to no part. Two that a screw axis sticks together on a face of the zone count as one.", "bands": [{"percent_of_the_conductivity": 12.3, "part_of_the_mean_Hall_coefficient_1e-10_m3_C": 15.8}, {"percent_of_the_conductivity": 26.4, "part_of_the_mean_Hall_coefficient_1e-10_m3_C": 25.7}, {"percent_of_the_conductivity": 61.4, "part_of_the_mean_Hall_coefficient_1e-10_m3_C": -111.0}]}, "magnetoresistance": {"about": "The rise of the resistivity in a field, in % and to no finer than 0.001, for equal paths. It depends only on the field times the path. A mean is over fields and currents along x, y and z. These values have no lab check.", "transverse_mean": {"r²SCAN": {"100 T nm": 5.0, "1000 T nm": 230.0}, "PBEsol": {"100 T nm": 3.9, "1000 T nm": 160.0}, "LAK": {"100 T nm": 6.5, "1000 T nm": 310.0}, "HSE06": {"100 T nm": 8.1, "1000 T nm": 380.0}, "r²SCAN with spin–orbit coupling": {"100 T nm": 3.1, "1000 T nm": 140.0}}, "longitudinal_mean": {"r²SCAN": {"100 T nm": 4.9, "1000 T nm": 120.0}, "PBEsol": {"100 T nm": 3.9, "1000 T nm": 95.0}, "LAK": {"100 T nm": 6.4, "1000 T nm": 130.0}, "HSE06": {"100 T nm": 7.8, "1000 T nm": 140.0}, "r²SCAN with spin–orbit coupling": {"100 T nm": 2.8, "1000 T nm": 80.0}}}, "Fermi_surface": {"r²SCAN": {"rho_lambda_1e-16_ohm_m2": 95.3, "mean_speed_1e5_m_s": 5.76, "ballistic_conductance_1e15_S_m2": {"(001)": 0.0804, "(110)": 0.0791, "(111)": 0.0754}}, "PBEsol": {"rho_lambda_1e-16_ohm_m2": 65.5, "mean_speed_1e5_m_s": 6.65, "ballistic_conductance_1e15_S_m2": {"(001)": 0.118, "(110)": 0.114, "(111)": 0.11}}, "LAK": {"rho_lambda_1e-16_ohm_m2": 137.0, "mean_speed_1e5_m_s": 4.86, "ballistic_conductance_1e15_S_m2": {"(001)": 0.0556, "(110)": 0.0552, "(111)": 0.0526}}, "HSE06": {"rho_lambda_1e-16_ohm_m2": 184.0, "mean_speed_1e5_m_s": 4.78, "ballistic_conductance_1e15_S_m2": {"(001)": 0.0413, "(110)": 0.0411, "(111)": 0.0392}}, "r²SCAN with spin–orbit coupling": {"rho_lambda_1e-16_ohm_m2": 88.8, "mean_speed_1e5_m_s": 6.28, "ballistic_conductance_1e15_S_m2": {"(001)": 0.0814, "(110)": 0.0845, "(111)": 0.0835}}}, "at_0_K": {"Hall_coefficient_1e-10_m3_C": {"r²SCAN": {"equal_mean_free_paths": -72.4, "equal_relaxation_times": -55.0}, "PBEsol": {"equal_mean_free_paths": -35.9, "equal_relaxation_times": -39.4}, "LAK": {"equal_mean_free_paths": -145.0, "equal_relaxation_times": -77.7}, "HSE06": {"equal_mean_free_paths": -237.0, "equal_relaxation_times": -111.0}, "r²SCAN with spin–orbit coupling": {"equal_mean_free_paths": -75.7, "equal_relaxation_times": -81.5}}, "largest_change_of_a_component_with_finer_meshes_and_sheets_in_r²SCAN": {"equal_mean_free_paths": {"1e-10_m3_C": 0.1, "percent_of_the_largest_component": 0.1}, "equal_relaxation_times": {"1e-10_m3_C": 0.16, "percent_of_the_largest_component": 0.3}}}, "second_code": {"method": "VASP 6.6.1's PBEsol bands on the same structure, interpolated by BoltzTraP2 and summed at 295 K by our own code. That interpolation converges slowly where bands cross, so its values on a coarser mesh are given too.", "Hall_coefficient_1e-10_m3_C_from_1834_distinct_k_points": {"equal_mean_free_paths": -34.4, "equal_relaxation_times": -36.5}, "Hall_coefficient_1e-10_m3_C_from_891_distinct_k_points": {"equal_mean_free_paths": -33.6, "equal_relaxation_times": -35.8}, "largest_difference_from_dft's_PBEsol_as_percent_of_its_largest_component": {"equal_mean_free_paths": 3.3, "equal_relaxation_times": 4.1}}, "copper_calculated_likewise": {"Hall_coefficient_at_295_K_1e-10_m3_C": {"with_the_phonons'_scattering": {"r²SCAN": -0.399, "PBEsol": -0.389, "RPBE": -0.477}, "equal_mean_free_paths": {"r²SCAN": -0.357, "PBEsol": -0.358, "LAK": -0.35, "HSE06": -0.375}, "equal_relaxation_times": {"r²SCAN": -0.452, "PBEsol": -0.453, "LAK": -0.444, "HSE06": -0.472}}, "transverse_magnetoresistance_at_100_T_nm_percent": {"r²SCAN": 0.027, "PBEsol": 0.027, "LAK": 0.027, "HSE06": 0.028}}, "structure_in_r²SCAN": {"conventional_cell": {"lengths_A": [6.9061, 6.9061, 6.9061], "angles_deg": [90.0, 90.0, 90.0]}, "primitive_vectors_A": [[0.0, 3.453, 3.453], [3.453, 0.0, 3.453], [3.453, 3.453, 0.0]], "fractional_sites": [["Ca", 0.0, 0.0, 0.0], ["Au", 0.25, 0.25, 0.25], ["Bi", 0.5, 0.5, 0.5]]}, "notes_on_the_results": {"doubts": ["In HSE06 its Fermi surface is small, so a slight shift of its bands or slight doping could change these values greatly."]}, "run_times": ["r²SCAN relaxation of the crystal, with a search for lower electronic states, in our DFT code (3 atoms): 48 s on 32 vCPUs (Intel Xeon).", "r²SCAN Fermi sheets at 295 K, with their orbits in a magnetic field, in our DFT code (3 atoms): 106 s on 16 vCPUs (Intel Xeon).", "r²SCAN Fermi sheets at 0 K, with their orbits in a magnetic field, in our DFT code, 2 runs (3 atoms): 14 to 43 s each on 16 vCPUs (Intel Xeon).", "PBEsol Fermi sheets at 295 K, with their orbits in a magnetic field, in our DFT code (3 atoms): 66 s on 16 vCPUs (Intel Xeon).", "PBEsol Fermi sheets at 0 K, with their orbits in a magnetic field, in our DFT code (3 atoms): 11 s on 16 vCPUs (Intel Xeon).", "LAK Fermi sheets at 295 K, with their orbits in a magnetic field, in our DFT code (3 atoms): 86 s on 16 vCPUs (Intel Xeon).", "LAK Fermi sheets at 0 K, with their orbits in a magnetic field, in our DFT code (3 atoms): 12 s on 16 vCPUs (AMD EPYC).", "HSE06 Fermi sheets at 295 K, with their orbits in a magnetic field, in our DFT code (3 atoms): 59 s on 16 vCPUs (AMD EPYC).", "HSE06 Fermi sheets at 0 K, with their orbits in a magnetic field, in our DFT code (3 atoms): 37 s on 16 vCPUs (Intel Xeon).", "r²SCAN with spin–orbit coupling Fermi sheets at 295 K, with their orbits in a magnetic field, in our DFT code (3 atoms): 99 s on 16 vCPUs (AMD EPYC).", "r²SCAN with spin–orbit coupling Fermi sheets at 0 K, with their orbits in a magnetic field, in our DFT code (3 atoms): 36 s on 16 vCPUs (AMD EPYC 9755).", "r²SCAN phonons and their Hall coefficient, in our DFT code (3 atoms): 3,288 s on 32 vCPUs (AMD EPYC 9755).", "PBEsol relaxation of the crystal, with a search for lower electronic states, in our DFT code (3 atoms): 15 s on 32 vCPUs (AMD EPYC).", "PBEsol phonons and their Hall coefficient, in our DFT code (3 atoms): 495 s on 32 vCPUs (AMD EPYC).", "RPBE relaxation of the crystal, with a search for lower electronic states, in our DFT code (3 atoms): 28 s on 32 vCPUs (Intel Xeon).", "RPBE phonons and their Hall coefficient, in our DFT code (3 atoms): 536 s on 32 vCPUs (Intel Xeon)."]}